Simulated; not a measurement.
{"material": "amorphous Ni₅₆Y₃₆Si₈", "nominal_atomic_percent": {"Ni": 56.0, "Si": 8.0, "Y": 36.0}, "how_its_cells_were_made": "The learned potential PET-MAD-S 1.6 cooled 6 melts of about 100 atoms (starting temperature 2000 to 2200 K) at 22 to 25 K/ps, with its pressure corrected to DFT's, to 45% of their starting temperature, and then to 300 K in a few ps. VASP, in r²SCAN at one k-point, without spin, then relaxed each glass's atoms and volume at 0 K. So fast a quench leaves more disorder than a real glass has, and the composition may really crystallise or unmix.", "cell": "Number 4 of 6. One cell's values scatter about the glass's.", "atoms_in_the_cell": {"Ni": 56, "Si": 8, "Y": 36}, "structure": {"method": "A learned potential's quench, relaxed in r²SCAN by VASP.", "cubic_cell_side_angstrom": 12.004, "positions_angstrom": {"Ni": [[2.94, 10.89, 8.36], [6.96, 3.13, 7.21], [1.33, 10.74, 1.83], [8.66, 7.26, 6.97], [8.23, 10.32, 3.96], [1.9, 3.66, 1.44], [9.62, 4.78, 10.11], [3.02, 11.69, 5.76], [5.82, 2.06, 3.76], [11.35, 1.5, 6.94], [9.27, 2.98, 5.94], [6.84, 9.2, 9.8], [5.09, 5.6, 9.81], [5.42, 7.82, 8.4], [0.05, 5.17, 9.57], [0.95, 8.74, 5.42], [1.3, 11.43, 4.11], [10.28, 1.41, 11.36], [11.79, 2.95, 4.73], [6.42, 1.15, 1.52], [4.36, 6.25, 2.74], [11.78, 2.76, 9.58], [11.27, 0.35, 9.3], [4.86, 1.43, 11.86], [2.78, 9.27, 0.8], [7.02, 4.76, 2.94], [0.8, 10.36, 9.33], [5.28, 10.83, 4.8], [1.78, 6.68, 5.86], [3.95, 6.51, 5.12], [0.43, 8.44, 1.37], [4.96, 11.51, 7.07], [9.72, 9.92, 5.86], [6.1, 9.9, 2.5], [10.06, 1.95, 1.7], [9.58, 11.77, 7.56], [9.32, 5.68, 0.68], [8.83, 6.39, 2.93], [8.64, 9.74, 11.2], [4.85, 3.61, 8.5], [7.37, 0.94, 11.13], [5.16, 4.55, 4.42], [7.11, 4.15, 9.35], [1.26, 8.74, 11.04], [8.23, 5.56, 5.16], [6.66, 8.48, 0.06], [1.88, 6.29, 10.36], [0.22, 4.71, 2.73], [8.77, 8.07, 4.69], [8.12, 1.86, 3.32], [8.83, 4.87, 7.54], [0.75, 1.36, 11.18], [5.57, 3.57, 11.0], [7.33, 11.4, 8.84], [2.69, 1.64, 0.63], [0.89, 6.99, 3.59]], "Si": [[7.2, 3.45, 4.93], [10.31, 6.34, 8.44], [5.11, 10.32, 8.95], [4.77, 8.32, 1.4], [6.72, 11.92, 3.41], [9.11, 11.77, 10.22], [11.09, 6.63, 2.16], [1.32, 1.42, 5.39]], "Y": [[1.82, 1.39, 8.34], [11.01, 7.2, 11.2], [6.3, 7.53, 3.91], [3.81, 0.16, 2.77], [8.73, 11.81, 1.33], [6.16, 5.68, 6.86], [10.88, 6.72, 5.39], [3.66, 8.91, 6.67], [2.2, 6.42, 1.1], [8.78, 8.53, 1.64], [9.8, 9.41, 8.69], [2.92, 8.94, 3.52], [8.05, 3.21, 0.25], [7.76, 6.74, 9.74], [4.37, 2.2, 5.99], [5.48, 1.29, 9.2], [11.51, 3.91, 0.07], [0.54, 1.43, 2.29], [3.06, 5.42, 7.89], [10.24, 0.6, 4.6], [0.36, 10.95, 6.75], [7.07, 9.48, 6.72], [2.82, 3.67, 10.76], [5.79, 10.87, 11.91], [7.41, 0.66, 6.16], [11.75, 4.1, 7.17], [11.29, 9.57, 3.51], [9.71, 4.01, 3.37], [0.83, 7.79, 8.3], [4.64, 3.45, 1.82], [2.65, 11.42, 11.09], [2.24, 4.4, 4.29], [9.15, 2.3, 8.78], [11.45, 10.73, 11.75], [3.97, 8.1, 10.51], [6.26, 5.97, 0.53]]}}, "density": {"method": "The volume that VASP's r²SCAN gave after the learned potential's quench.", "known_error": "Against 31 measured amorphous metals it was 3% high on average, and its root-mean-square error in a change was 9%.", "g_per_cm3": 6.44}, "resistivity": {"method": "Calculated by the Kubo–Greenwood formula, in r²SCAN without spin, by our plane-wave PAW DFT code, at 500 eV on a shifted 3×3×3 mesh. The formula's delta function is broadened to a half-width of 0.1 eV at 1/e of its height. The conductivity is averaged over the axes. The structure is VASP's relaxed one, with no thermal motion, so the temperature enters only by the Fermi function. Spin–orbit coupling, localisation beyond the cell, and a real sample's impurities, voids and surfaces are left out.", "known_error": "It narrowly missed our bar on 93 measured amorphous metals with under 40% of Mn, Fe and Co. It was about 10% low on average, and the root-mean-square error of the logarithm was 26% (32% among films), against 53% for one constant. By a split made afterwards, the 71 that are based on transition metals give 21% against 28%, with 83% of clearly different pairs in the right order, where our bar is 85%. All ten that measure over 300 µΩ cm came out at 0.4 to 0.7 of that. Only one of the 93 held nitrogen, and none was a boride or phosphide of an early transition metal.", "at_300_k_microohm_cm": 181.0, "at_other_broadenings_microohm_cm": {"0.05 eV": 198.0, "0.2 eV": 174.0, "0.4 eV": 180.0}, "notes_on_the_results": {"cautions": ["Among the checked alloys that were calculated at 100 to 200 µΩ cm, one constant did as well as this method (22%), so a small difference from another such alloy may not be real."]}}, "density_of_states": {"method": "Our sums over the same levels, in r²SCAN without spin, by our plane-wave PAW DFT code, each broadened by exp(−x²/s²) with s = 0.15 eV, and counting both spins.", "known_error": "It wasn't checked against measurements. A measured Sommerfeld coefficient is larger than the bare one, by the electrons' coupling to vibrations and spins.", "at_the_fermi_level_per_ev_and_atom": 0.67}, "run_times": ["r²SCAN ground state and Kubo–Greenwood sums in our DFT code (100 atoms): 272 s on 16 vCPUs (AMD EPYC)."]}